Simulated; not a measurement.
{"formula": "Ba5Sr2Au4", "space_group": "C2/m", "property": "Mössbauer parameters", "of": {"nucleus": "197Au"}, "method": {"name": "r²SCAN", "program": "dft", "known_error": "Those of linear gold(I) were 11 to 38% too small, and those of square-planar gold(III) up to 1.9 mm/s off, most of all where the measured one is near zero. These runs use the DFT code's usual PAW data, as the ground state did."}, "notes": ["The hyperfine field rests on the calculated magnetic order, leaves out its orbital and dipolar parts, which can be as large, and isn't given as a value. It has hardly been tested at this nucleus, and may be several times off.", "Spin–orbit coupling is left out, which can move the gradients at and beside Au. In our tests it moved some heavy elements' by next to nothing, and Bi's in Bi₂Se₃ by over half.", "The gradients are those of the magnetic state, whose order, uneven filling of the orbitals or slight distortion can give a site a gradient or an asymmetry that the structure's symmetry forbids.", "The line was fitted to shifts from −1.47 to +2.45 mm/s, so one outside that range may be further off."], "caution": "The crystal's structure or ground state is in some doubt; see the notes after the results.", "values": {"sites": {"Au1": {"isomer_shift_mm_per_s": null, "quadrupole_splitting_mm_per_s": -1.05, "Vzz_1e21_V_per_m2": -9.52, "asymmetry": 0.52, "Vzz_axis": "along a (towards a neighbouring Ba)", "contact_hyperfine_field_T": null}, "Au2": {"isomer_shift_mm_per_s": null, "quadrupole_splitting_mm_per_s": -0.99, "Vzz_1e21_V_per_m2": -8.73, "asymmetry": 0.65, "Vzz_axis": "at 64° to its shortest bond (to Sr)", "contact_hyperfine_field_T": null}}}, "structure": {"cell": {"a": 19.601, "b": 4.675, "c": 11.624, "beta": 124.88}, "sites": [["Ba", "2a", 0, 0, 0], ["Ba", "4i", 0.2516, 0, 0.1627], ["Ba", "4i", 0.3527, 0, 0.627], ["Sr", "4i", 0.0418, 0, 0.6931], ["Au", "4i", 0.1577, 0, 0.5792], ["Au", "4i", 0.4045, 0, 0.0829]], "relaxed_in": "r²SCAN", "starting_structure": "a calculated one from the Alexandria database"}, "ground_state": {"method": "r²SCAN", "program": "dft", "energy_above_hull_meV_per_atom": 28, "magnetic_order": "ferromagnetic", "kind_of_order_is_decided_in_this_method": false}, "notes_on_the_results": {"notes": ["The parameters are for atoms at rest. Velocities are for the γ ray of 77.3 keV. The splitting has the sign of eQVzz, for the ground level's tabulated quadrupole moment Q of +547 mb (Stone, IAEA, INDC(NDS)-0833, 2021). A site's number counts its element's sites in the structure's order.", "At Au1 the isomer shift comes out as +7.93 mm/s.", "At Au1 the calculation gives a contact hyperfine field of +16.3 T, counted as positive along the crystal's net spin moment.", "At Au2 the isomer shift comes out as +6.93 mm/s.", "At Au2 the calculation gives a contact hyperfine field of +5.1 T, counted as positive along the crystal's net spin moment.", "By Löwdin's projections in the DFT code, Au1's d orbitals hold 9.70 electrons, and dxy + dx²−y² − (dxz + dyz)/2 − dz² is 0.00, with z along the axis of Vzz; Au2's d orbitals hold 9.71 electrons, and dxy + dx²−y² − (dxz + dyz)/2 − dz² is −0.01, with z along the axis of Vzz. These counts move charge from anions to cations, so they compare only between sites with like neighbours, and to about 0.03 electron. A positive imbalance makes Vzz more positive, but uneven p orbitals, which aren't counted, often outweigh it.", "The isomer shift is against a source in Pt, from the density at the nucleus by a straight line that is fitted to the measured shifts of 12 sites. It misses those by nearly a fifth of their range, so the shift isn't given as a value.", "The remaining notes are on the crystal's structure and ground state.", "The magnetic order is undecided, since no order with opposed spins was tried. DFT often gives a metal weak moments that the real one lacks, so this one's may not be real."]}, "run_times": {"this_property": ["r²SCAN single point with electric field gradients (11 atoms, 432 k-points, spin-polarised): 3.8 min on 16 vCPUs (Intel Xeon).", "r²SCAN single point with electric field gradients on a coarser k-mesh as a check (11 atoms, 225 k-points, spin-polarised): 1.9 min on 16 vCPUs (Intel Xeon).", "r²SCAN single point (11 atoms, 225 k-points, spin-polarised): 91 s on 16 vCPUs (AMD EPYC).", "Together these used 1.9 vCPU-hours."]}}